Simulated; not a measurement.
{"material": "amorphous HfSiO₄", "defect": "Ge in place of Si", "method": "These results are calculated by density functional theory, in the hybrid HSE06 unless a key names another functional. The film is modelled by 6 periodic cells, with no surface, which were chosen from 8 for a low energy, a wide gap and few dangling bonds. First the learned potential PET-MAD-S 1.6 quenched them from the melt at about 70 K/ps, with springs to keep hot anions from pairing. r²SCAN then aged each by keeping whichever of over 100 local disturbances lowered it, and r²SCAN+rVV10 relaxed it to zero stress. Plain r²SCAN then relaxed its atoms once more. Each site is a random Si atom of a cell. The film only relaxes about the defect, and isn't melted or annealed with it, so an impurity that was there during growth may be bonded otherwise. Our plane-wave PAW DFT code relaxed each charge at fixed volume and spin, first in r²SCAN (500 eV) from distorted starts and from the neighbouring charges' structures, and then in HSE06 (450 eV) from the best of those, at Γ. Spin–orbit coupling and zero-point motion are left out. Charged cells have Kumagai and Oba's correction, and vertical levels that of Gake et al., both in our own code, with the film's dielectric constants from perturbation theory in r²SCAN, at Γ in one to three of its cells.", "known_error": "In our tests, mostly on vacancies, H and main-group guests in oxides and nitrides, a site's thermodynamic level in HSE06 moved by 0.05 eV in VASP at the same structures (root mean square), by 0.2 in a cell four times as large, and by 0.2 with 60% more starts, which moved a mean of six sites by 0.1. Most hardly moved, and a few by 1 eV or more. Those starts moved HSE06's vertical levels by 0.4 eV, and formation energies in both HSE06 and r²SCAN by 0.2, apart from two sites in Si₃N₄. Where we compared them, HSE06's gaps of such cells lay from about 1.5 eV under measured ones (SiO₂ and AlN) to about 1 over (Nb₂O₅), so whether a level near an edge is in a real film's gap isn't settled.", "check_against_measurements": "In HSE06, eleven vertical levels in amorphous oxides were 0.9 eV from measured absorption, photoemission and detrapping energies (root mean square), which misses our bar of 0.6, though an absorption also has the attraction that these leave out. The error in a change was 1.2 eV, against 2.1 for predicting none. HSE06's thermodynamic levels in two silicate glasses failed against redox potentials in melts: under 80% of pairs were in order, and changes were worse than predicting none. A melt compensates each charge and these cells don't, and the errors follow the defect's charge, by about 1 eV for each unit.", "definitions": "A level is the Fermi level at which two relaxed charges are equal in energy, whatever barrier lies between them. A vertical level keeps the atoms of its first charge, and has no attraction between electron and hole. Each method's edges are its own highest filled and lowest empty levels of the same cell with nothing added. They can be tail states, and they and the film's own traps can lie on the miscoordinated atoms that a fast quench leaves. U is the level at which a charge gains an electron less that at which it loses one. It is given only at sites where every carrier is on or beside the defect, and the spin on the Ge changes in both steps with no bond between anions made or broken, so its mean needn't be the difference of the mean levels. A carrier counts as spread if under about half of it lies in a sphere of 15 atoms' volume. So small a cell can't hold a shallow, hydrogen-like state. A state with no unpaired electron is spin-restricted. Each method has its own state of each charge, which is the lowest that it found, except that one with a spread carrier has to be 0.7 eV lower to count, and one with a carrier trapped elsewhere 0.5 eV. Charges that weren't tried can be lower, as the film itself can trap further carriers. A bond is any contact within 0.45 Å of the covalent radii's sum that no third atom bridges at over 80°. Formation energies have the Fermi level at the method's own valence edge, and exchange atoms with Ge and Si. They leave out what the glass itself gained, where undoing the defect shows a gain. If the Ge held all the change, its formal valence would be the charge plus 4. An atom's spin or share is that in its Voronoi cell.", "charges_tried": ["+1", "0", "−1", "−2"], "site": "5 of 6", "place_angstrom": [7.29, 1.24, 2.34], "bonds_of_the_Si_that_was_there_in_r2scan": "O at 1.58, O at 1.59, O at 1.66, O at 1.68 Å", "the_host_cells_atoms_by_number_of_bonds_in_r2scan": {"Hf": {"5": 5, "6": 9, "7": 4}, "O": {"2": 40, "3": 29, "4": 3}, "Si": {"4": 18}}, "structure_before_relaxing_made_from_the_r2scan_host": {"lattice_angstrom": [[11.917, 0.089, -0.048], [0.1, 10.959, -0.023], [-0.044, -0.022, 11.707]], "positions_angstrom": {"Hf1": [8.77, 1.28, 11.3], "Hf2": [3.52, 7.93, 1.06], "Hf3": [5.63, 10.28, 0.23], "Hf4": [7.26, 10.35, 9.0], "Hf5": [11.68, 1.98, 4.82], "Hf6": [3.83, 9.63, 4.35], "Hf7": [6.43, 8.06, 6.2], "Hf8": [4.87, 8.41, 9.19], "Hf9": [7.52, 6.52, 8.94], "Hf10": [10.15, 3.34, 2.2], "Hf11": [7.11, 8.44, 2.9], "Hf12": [7.24, 3.29, 9.19], "Hf13": [11.33, 5.19, 5.19], "Hf14": [0.29, 3.2, 10.49], "Hf15": [1.76, 10.79, 9.39], "Hf16": [8.92, 8.49, 11.28], "Hf17": [0.06, 0.48, 0.44], "Hf18": [10.35, 4.05, 7.98], "O19": [3.36, 3.97, 8.41], "O20": [3.06, 6.53, 9.05], "O21": [10.43, 0.71, 10.25], "O22": [10.52, 1.32, 3.08], "O23": [12.01, 10.23, 8.63], "O24": [5.75, 6.94, 8.07], "O25": [9.33, 9.65, 9.22], "O26": [10.73, 4.71, 10.14], "O27": [1.11, 6.04, 4.98], "O28": [8.04, 8.33, 4.79], "O29": [8.25, 10.84, 2.82], "O30": [1.53, 7.56, 7.08], "O31": [10.36, 8.79, 5.96], "O32": [9.82, 6.41, 4.9], "O33": [5.85, 2.89, 10.71], "O34": [8.52, 4.91, 8.46], "O35": [10.9, 3.3, 6.06], "O36": [6.68, 6.6, 2.67], "O37": [0.69, 7.6, 9.62], "O38": [2.1, 0.93, 7.92], "O39": [6.04, 6.36, 5.38], "O40": [10.88, 8.17, 11.49], "O41": [10.05, 0.55, 7.5], "O42": [5.52, 9.01, 1.8], "O43": [1.62, 1.9, 5.44], "O44": [7.21, 8.32, 9.88], "O45": [6.12, 0.85, 1.35], "O46": [4.07, 4.96, 10.86], "O47": [11.17, 2.48, 0.46], "O48": [8.79, 6.39, 10.75], "O49": [5.72, 9.12, 4.58], "O50": [7.51, 0.25, 7.24], "O51": [1.34, 0.48, 1.91], "O52": [11.59, 3.72, 3.56], "O53": [8.39, 8.41, 1.4], "O54": [8.7, 1.75, 5.4], "O55": [8.72, 2.66, 7.79], "O56": [5.89, 9.38, 7.68], "O57": [8.45, 2.06, 1.49], "O58": [3.17, 10.62, 5.87], "O59": [5.26, 4.59, 3.55], "O60": [1.71, 7.49, 0.34], "O61": [3.64, 10.64, 0.53], "O62": [10.53, 9.63, 3.43], "O63": [11.61, 11.06, 5.31], "O64": [3.98, 2.03, 6.62], "O65": [7.8, 10.4, 11.31], "O66": [11.17, 5.58, 7.12], "O67": [5.84, 3.29, 7.88], "O68": [8.3, 7.44, 7.07], "O69": [1.64, 4.57, 10.28], "O70": [4.63, 8.21, 11.17], "O71": [11.74, 2.81, 8.69], "O72": [3.7, 0.37, 3.22], "O73": [0.91, 9.76, 11.18], "O74": [3.19, 7.84, 5.03], "O75": [5.96, 4.7, 0.99], "O76": [5.39, 10.35, 9.91], "O77": [4.39, 4.5, 6.05], "O78": [10.21, 10.81, 1.0], "O79": [7.63, 1.3, 9.68], "O80": [8.87, 3.71, 3.67], "O81": [2.84, 9.01, 8.9], "O82": [6.82, 2.05, 3.62], "O83": [2.78, 9.19, 2.49], "O84": [6.51, 5.19, 10.09], "O85": [8.66, 3.46, 10.85], "O86": [9.91, 4.9, 1.0], "O87": [6.94, 3.88, 5.46], "O88": [0.75, 8.63, 4.77], "O89": [1.23, 1.33, 10.74], "O90": [4.13, 6.35, 1.94], "Si91": [8.7, 1.27, 6.96], "Si92": [7.84, 2.89, 4.58], "Si93": [0.51, 8.15, 11.15], "Si94": [2.66, 1.13, 6.41], "Si95": [5.55, 4.38, 11.16], "Si96": [5.65, 4.84, 5.11], "Si97": [10.5, 10.73, 8.84], "Si98": [9.23, 7.66, 5.71], "Si99": [9.9, 10.86, 2.62], "Si100": [9.46, 4.92, 11.15], "Si101": [11.31, 9.56, 4.89], "Si102": [1.93, 7.63, 8.61], "Si103": [4.38, 3.44, 7.26], "Si104": [5.5, 5.56, 2.29], "Si105": [2.92, 10.8, 1.99], "Si106": [3.04, 4.97, 9.63], "Si107": [1.69, 7.47, 5.45], "Ge108": [7.29, 1.24, 2.34]}}, "gap_in_hse06_ev": 5.92, "gap_in_r2scan_ev": 4.71, "levels": [{"charges": "+1/0", "above_valence_edge_in_hse06_ev": 0.56, "below_conduction_edge_in_hse06_ev": 5.36, "above_valence_edge_in_r2scan_ev": -0.15, "notes_on_hse06": ["Here a carrier lies mainly on the film's atoms beyond the defect's first neighbours at charge +1, in a trap that the film has anyway or that the defect made."]}, {"charges": "0/−1", "above_valence_edge_in_hse06_ev": 4.59, "below_conduction_edge_in_hse06_ev": 1.33, "above_valence_edge_in_r2scan_ev": 3.63}, {"charges": "−1/−2", "above_valence_edge_in_hse06_ev": 2.8, "below_conduction_edge_in_hse06_ev": 3.12, "above_valence_edge_in_r2scan_ev": 1.86}, {"charges": "0/−2", "above_valence_edge_in_hse06_ev": 3.7, "below_conduction_edge_in_hse06_ev": 2.22, "above_valence_edge_in_r2scan_ev": 2.74}], "vertical_levels": [{"from_charge": "−1", "to_charge": "0", "above_valence_edge_in_hse06_ev": 0.98, "below_conduction_edge_in_hse06_ev": 4.94}, {"from_charge": "−1", "to_charge": "−2", "above_valence_edge_in_hse06_ev": 4.88, "below_conduction_edge_in_hse06_ev": 1.04}], "u_by_charge_in_hse06_ev": {"−1": -1.79}, "states_in_hse06": [{"charge": "+1", "unpaired_electrons": 1, "carriers": "some trapped elsewhere in the film", "lowest_of_the_charges_tried_at_fermi_levels": "below 0.56 eV", "formation_energy_in_r2scan_ev": 3.93, "correction_included_in_hse06_ev": 0.26, "bonds_of_the_added_Ge": "O at 1.70, O at 1.70, O at 1.78, O at 1.81 Å", "atoms_with_most_spin": [{"atom": "O33", "spin": 0.83, "from_the_added_atom_angstrom": 4.0, "bonds": "Si at 1.69, Hf at 2.34 Å"}, {"atom": "O67", "spin": 0.11, "from_the_added_atom_angstrom": 6.3, "bonds": "Si at 1.61, Hf at 1.94 Å"}], "unpaired_electrons_tried_in_either_method": [1], "starts": {"HSE06": 3, "r²SCAN": 9}, "largest_force_ev_per_angstrom": 0.027, "relaxed_positions_of_atoms_that_moved_over_0.15_angstrom": {"O19": [3.21, 4.0, 8.41], "O33": [5.63, 2.91, 10.7], "O45": [5.98, 0.95, 1.17], "O67": [5.68, 3.29, 8.15], "O82": [6.67, 2.05, 3.76], "Si95": [5.49, 4.53, 11.16]}}, {"charge": "0", "unpaired_electrons": 0, "lowest_of_the_charges_tried_at_fermi_levels": "above 0.56 eV and below 3.70 eV", "formation_energy_in_r2scan_ev": 3.78, "bonds_of_the_added_Ge": "O at 1.69, O at 1.70, O at 1.78, O at 1.81 Å", "unpaired_electrons_tried_in_either_method": [0], "starts": {"HSE06": 1, "r²SCAN": 10}, "largest_force_ev_per_angstrom": 0.049, "relaxed_positions_of_atoms_that_moved_over_0.15_angstrom": {"O45": [5.96, 0.9, 1.25], "O82": [6.7, 2.08, 3.77]}}, {"charge": "−1", "unpaired_electrons": 1, "carriers": "on or beside the defect", "formation_energy_in_r2scan_ev": 7.41, "correction_included_in_hse06_ev": 0.07, "bonds_of_the_added_Ge": "O at 1.75, O at 1.77, O at 1.84 Å", "atoms_with_most_spin": [{"atom": "Ge108", "spin": 0.55}, {"atom": "O82", "spin": 0.14, "from_the_added_atom_angstrom": 1.8, "bonds": "Si at 1.63, Ge at 1.75 Å"}], "unpaired_electrons_tried_in_either_method": [1], "starts": {"HSE06": 1, "r²SCAN": 14}, "largest_force_ev_per_angstrom": 0.025, "relaxed_positions_of_atoms_that_moved_over_0.15_angstrom": {"Hf1": [8.49, 1.05, 11.48], "Hf11": [7.22, 8.7, 2.87], "O21": [10.27, 0.69, 10.37], "O29": [8.32, 10.48, 2.93], "O36": [6.66, 6.79, 2.74], "O44": [7.13, 8.23, 9.8], "O45": [6.47, 0.94, 0.88], "O47": [11.35, 2.57, 0.56], "O53": [8.39, 8.24, 1.32], "O57": [8.51, 2.3, 1.42], "O59": [5.4, 4.6, 3.48], "O61": [3.66, 10.79, 0.5], "O62": [10.77, 9.65, 3.34], "O65": [7.73, 10.16, 11.24], "O75": [6.03, 4.94, 0.95], "O82": [6.83, 1.89, 3.63], "Si104": [5.58, 5.72, 2.32], "Ge108": [6.74, 2.34, 1.94]}}, {"charge": "−2", "unpaired_electrons": 0, "carriers": "on or beside the defect", "lowest_of_the_charges_tried_at_fermi_levels": "above 3.70 eV", "formation_energy_in_r2scan_ev": 9.27, "correction_included_in_hse06_ev": 0.26, "bonds_of_the_added_Ge": "O at 1.74, O at 1.87, O at 1.93, Hf at 2.85 Å", "other_minima": [{"uncorrected_energy_over_this_in_hse06_ev": 0.16, "unpaired_electrons": 0}], "unpaired_electrons_tried_in_either_method": [0, 2], "starts": {"HSE06": 2, "r²SCAN": 31}, "largest_force_ev_per_angstrom": 0.03, "relaxed_positions_of_atoms_that_moved_over_0.15_angstrom": {"Hf2": [3.63, 8.13, 0.72], "Hf3": [5.54, 10.89, 0.2], "Hf4": [7.46, 10.36, 9.01], "Hf6": [3.64, 9.51, 4.41], "Hf8": [4.85, 8.64, 9.35], "Hf11": [7.09, 8.66, 2.82], "Hf13": [11.07, 5.13, 5.06], "Hf14": [0.2, 2.96, 10.41], "Hf15": [2.05, 10.6, 9.73], "Hf17": [0.16, 0.48, 0.62], "O19": [3.32, 3.71, 8.36], "O20": [2.76, 6.17, 8.94], "O21": [10.63, 1.01, 10.24], "O23": [12.21, 10.35, 8.77], "O24": [5.7, 7.09, 8.19], "O25": [9.55, 9.87, 9.43], "O27": [0.83, 6.02, 4.86], "O28": [7.91, 8.41, 4.79], "O30": [1.37, 7.4, 7.04], "O32": [9.61, 6.43, 4.79], "O33": [5.95, 2.8, 10.92], "O36": [6.58, 6.81, 2.64], "O38": [2.51, 0.72, 8.27], "O39": [5.91, 6.38, 5.54], "O40": [10.9, 7.99, 11.55], "O41": [10.18, 0.64, 7.55], "O42": [5.69, 9.39, 1.45], "O43": [1.57, 1.67, 5.84], "O44": [7.5, 8.39, 9.87], "O45": [3.95, 0.87, 1.13], "O46": [4.02, 4.7, 10.78], "O49": [5.55, 9.1, 4.54], "O50": [7.69, 0.22, 7.24], "O51": [1.43, 0.65, 2.06], "O56": [6.02, 9.45, 7.75], "O58": [3.12, 10.36, 6.09], "O59": [5.2, 4.79, 3.56], "O61": [3.62, 9.86, -0.65], "O64": [4.06, 1.82, 6.59], "O65": [7.83, 10.56, 11.45], "O66": [10.94, 5.62, 6.97], "O67": [5.84, 3.16, 7.96], "O69": [1.62, 4.23, 10.34], "O70": [4.85, 7.57, 10.97], "O71": [11.77, 2.87, 8.52], "O72": [3.48, 0.49, 3.74], "O73": [0.77, 9.72, 11.34], "O74": [3.01, 7.67, 4.95], "O75": [5.82, 4.82, 1.03], "O76": [5.65, 10.49, 9.94], "O77": [4.43, 4.31, 6.04], "O80": [9.01, 3.77, 3.77], "O81": [2.87, 8.75, 8.76], "O83": [3.09, 9.51, 2.27], "O89": [1.31, 1.24, 10.88], "O90": [4.11, 6.65, 1.93], "Si94": [2.74, 0.89, 6.66], "Si97": [10.73, 10.9, 8.92], "Si102": [1.87, 7.45, 8.55], "Si103": [4.41, 3.24, 7.25], "Si104": [5.4, 5.77, 2.29], "Si105": [3.09, 11.2, 2.23], "Si106": [2.95, 4.69, 9.58], "Si107": [1.51, 7.37, 5.41], "Ge108": [7.05, 1.24, 2.17]}}]}